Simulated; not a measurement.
{"formula": "BaMn3Ti18O38", "space_group": "P-1", "property": "a calculation that gave no result", "of": {"calculation": "a fit to the energies of spin orders", "settings": {"transition": "Curie"}}, "method": {"name": "a fit to the energies of spin orders, for the crystal as relaxed in r²SCAN+U (U = 1.7 eV on Mn and 1.4 eV on Ti)", "program": "The DFT code for the ground state"}, "notes": ["The remaining notes are on the crystal's structure and ground state.", "The crystal's structure is within 0.1 Å of space group R-3.", "In our tests on oxides, the gap in r²SCAN with a U missed measured ones by 0.5 eV on average, and was about as often too wide as too narrow.", "r²SCAN+U can choose the wrong magnetic order, or give one to a crystal that really has none.", "With a U, an order of the d orbitals can distort a crystal far more than it really does."], "caution": "Some of these results are doubtful; see the notes after them.", "structure": {"cell": {"a": 9.206, "b": 9.218, "c": 9.244, "alpha": 68.99, "beta": 69.08, "gamma": 69.11}, "sites": [["Ba", "1a", 0, 0, 0], ["Mn", "1h", 0.5, 0.5, 0.5], ["Mn", "2i", 0.31, 0.3091, 0.3101], ["Ti", "2i", 0.0211, 0.1233, 0.3477], ["Ti", "2i", 0.0866, 0.4711, 0.6367], ["Ti", "2i", 0.1204, 0.3544, 0.021], ["Ti", "2i", 0.1515, 0.7173, 0.3121], ["Ti", "2i", 0.2835, 0.6901, 0.8482], ["Ti", "2i", 0.3105, 0.1514, 0.7155], ["Ti", "2i", 0.3544, 0.0223, 0.1188], ["Ti", "2i", 0.3587, 0.9154, 0.5286], ["Ti", "2i", 0.4689, 0.6366, 0.0875], ["O", "2i", 0.0095, 0.4877, 0.8507], ["O", "2i", 0.0613, 0.7558, 0.8564], ["O", "2i", 0.0743, 0.2438, 0.7061], ["O", "2i", 0.081, 0.6994, 0.539], ["O", "2i", 0.1322, 0.4892, 0.3919], ["O", "2i", 0.1491, 0.9889, 0.5129], ["O", "2i", 0.1549, 0.9373, 0.2378], ["O", "2i", 0.2136, 0.2111, 0.2087], ["O", "2i", 0.2428, 0.1522, 0.9374], ["O", "2i", 0.2455, 0.7039, 0.0749], ["O", "2i", 0.2938, 0.9253, 0.7563], ["O", "2i", 0.2986, 0.4577, 0.9219], ["O", "2i", 0.3055, 0.3753, 0.627], ["O", "2i", 0.3703, 0.6953, 0.6254], ["O", "2i", 0.377, 0.6266, 0.3051], ["O", "2i", 0.3909, 0.132, 0.4911], ["O", "2i", 0.4586, 0.9229, 0.2975], ["O", "2i", 0.485, 0.852, 0.0093], ["O", "2i", 0.4894, 0.3925, 0.1321]], "relaxed_in": "r²SCAN+U (U = 1.7 eV on Mn and 1.4 eV on Ti)", "starting_structure": "a measured one from the Crystallography Open Database"}, "ground_state": {"method": "r²SCAN+U", "program": "dft", "energy_above_hull_meV_per_atom": 0, "magnetic_order": "ferrimagnetic", "kind_of_order_is_decided_in_this_method": false}, "notes_on_the_results": {"notes": ["Those differ slightly, which adds to the error of any difference between the runs, and can by itself fail a check.", "The calculation in r²SCAN+U (U = 1.7 eV on Mn and 1.4 eV on Ti) gave no ordering temperature. The couplings were to be fitted to the energies of collinear orders. 15 runs were made, in cells of up to 120 atoms, of which 4 are left out, for moments that changed their sizes or directions. The k-meshes have 18 to 36 points. That leaves too few to fix the couplings, so there are no values. Spins that turn over or change size with their order don't follow a Heisenberg model.", "The remaining notes are on the crystal's structure and ground state.", "The crystal's relaxation began in space group R-3 with 60 atoms in the primitive cell, and didn't keep that symmetry.", "The magnetic order is undecided, since the lowest states are too close to rank with confidence."]}, "run_times": {"this_calculation": ["r²SCAN+U single point, 11 runs (spin-polarised): from 53 s (60 atoms, 36 k-points) to 3.1 min (120 atoms, 18 k-points) on 16 vCPUs (AMD EPYC), summing to 19 min.", "r²SCAN+U single point, 4 runs (spin-polarised): from 7.1 min (60 atoms, 36 k-points) to 30 min (120 atoms, 18 k-points) on 16 vCPUs (AMD EPYC), summing to 64 min.", "Together these used 22 vCPU-hours."]}}